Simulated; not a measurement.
{"formula": "C16H14N2O3S2", "space_group": "P-1", "property": "band gap", "method": {"name": "HSE06, without phonons or spin–orbit coupling, but for the values that name the coupling", "program": "dft", "known_error": ""}, "notes": ["Coordinates of k are in the reciprocal axes of the conventional cell."], "structure": {"cell": {"a": 7.033, "b": 7.729, "c": 13.938, "alpha": 83.02, "beta": 88.18, "gamma": 82.29}, "sites": [["C", "2i", 0.0223, 0.0304, 0.3584], ["C", "2i", 0.1504, 0.1423, 0.9652], ["C", "2i", 0.1634, 0.4583, 0.8995], ["C", "2i", 0.1672, 0.6829, 0.3529], ["C", "2i", 0.2246, 0.5119, 0.6015], ["C", "2i", 0.2301, 0.5279, 0.4998], ["C", "2i", 0.2593, 0.2915, 0.9303], ["C", "2i", 0.2636, 0.5955, 0.8633], ["C", "2i", 0.305, 0.3591, 0.6546], ["C", "2i", 0.3205, 0.3822, 0.455], ["C", "2i", 0.3195, 0.4071, 0.3528], ["C", "2i", 0.3962, 0.2165, 0.6093], ["C", "2i", 0.4046, 0.2288, 0.5101], ["C", "2i", 0.4373, 0.5995, 0.1096], ["C", "2i", 0.4599, 0.2656, 0.9263], ["C", "2i", 0.4633, 0.5644, 0.8581], ["H", "2i", -0.0036, 0.1852, 0.9672], ["H", "2i", 0.0083, 0.4819, 0.9025], ["H", "2i", -0.0049, 0.8427, 0.686], ["H", "2i", 0.1117, -0.0065, 0.6041], ["H", "2i", 0.1346, 0.0268, 0.4109], ["H", "2i", 0.1566, 0.6223, 0.6365], ["H", "2i", 0.1939, 0.0845, 0.0379], ["H", "2i", 0.1783, 0.0395, 0.9173], ["H", "2i", 0.188, 0.7244, 0.8395], ["H", "2i", 0.2994, 0.3479, 0.7328], ["H", "2i", 0.2825, 0.6202, 0.1145], ["H", "2i", 0.4606, 0.0994, 0.6535], ["H", "2i", 0.4783, 0.1241, 0.4726], ["H", "2i", 0.4638, 0.863, 0.0498], ["O", "2i", 0.2157, 0.2937, 0.1615], ["O", "2i", 0.4121, 0.2698, 0.3086], ["O", "2i", 0.4732, 0.9006, 0.8176], ["N", "2i", 0.1544, 0.6804, 0.4469], ["N", "2i", 0.2424, 0.549, 0.3019], ["S", "2i", 0.0923, 0.8727, 0.2751], ["S", "2i", 0.4116, 0.2641, 0.1906]], "relaxed_in": "r²SCAN+rVV10", "starting_structure": "a measured one from the Crystallography Open Database"}, "values": {"band_gap_eV": 3.51, "gap_type": "indirect", "valence_top_at": "zone-boundary point k = (0.5, 0.5, 0.5)", "conduction_bottom_at": "zone-boundary point k = (0, 0, 0.5)", "least_direct_gap_eV": 3.57, "least_direct_gap_at": "zone-boundary point k = (0.5, 0, 0.5)", "band_gap_with_spin_orbit_eV": 3.51}, "ground_state": {"method": "r²SCAN+rVV10", "program": "dft", "energy_above_hull_meV_per_atom": 232, "band_gap_eV": 2.81, "magnetic_order": "none"}, "notes_on_the_results": {"notes": ["Spin–orbit coupling doesn't change the gap in r²SCAN on this structure, and so is taken not to change HSE06's."]}, "run_times": {"this_property": ["HSE06 single point with band energies (74 atoms, 12 k-points, bands at 7 k-points): 24 s on 32 vCPUs (AMD EPYC).", "r²SCAN single point, 2 runs (74 atoms): 9 s (18 k-points) and 31 s (60 k-points) on 16 vCPUs (AMD EPYC).", "r²SCAN single point with band energies, 3 runs (74 atoms, 18 k-points): from 15 s (bands at 15 k-points) to 55 s (bands at 95 k-points) on 16 vCPUs (AMD EPYC), summing to 92 s.", "r²SCAN+SOC single point with band energies (74 atoms, 18 k-points, with a search for the band edges over many further k-points): 34 s on 16 vCPUs (AMD EPYC).", "Together these used 57 vCPU-minutes.", "Of these, the runs added for a study of the band edges with spin–orbit coupling (methods run: r²SCAN, r²SCAN+SOC) used 44 vCPU-minutes.", "A calculation may also rest on runs that weren't added for it."]}}